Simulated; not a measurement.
{"formula": "NH3BH3", "space_group": "Cmc2_1", "property": "refractive index and optical absorption", "method": {"name": "r²SCAN+rVV10 by independent particles, moved to HSE06's gap, without excitons, local fields, phonons or spin–orbit coupling", "program": "dft", "known_error": "In our tests on three crystals of molecules or rare-gas atoms the refractive index was 6 to 9% too high, partly because their relaxed cells are denser than the measured ones."}, "notes": ["The onsets rest on HSE06's gap, which is too narrow in such crystals, and leave out excitons, which lower a real edge and so take back much of that error, or reverse it. In our two tests, that gap lay 0.3 and 0.4 eV above the measured edge of absorption.", "Coordinates of k are in the reciprocal axes of the conventional cell.", "The remaining notes are on the crystal's structure and ground state.", "In a crystal of molecules, the gap in r²SCAN+rVV10 was typically 35 to 45% narrower than by G₀W₀ in our tests."], "structure": {"cell": {"a": 5.98, "b": 6.585, "c": 6.027}, "sites": [["N", "4a", 0, 0.2166, 0], ["H", "4a", 0, 0.2391, 0.3801], ["H", "4a", 0, 0.3065, 0.8618], ["H", "8b", 0.1378, 0.1259, 0.9887], ["H", "8b", 0.1671, 0.4569, 0.2154], ["B", "4a", 0, 0.3506, 0.2189]], "relaxed_in": "r²SCAN+rVV10", "starting_structure": "a calculated one from the Materials Project"}, "values": {"refractive_index_at_long_wavelengths": 1.55, "electronic_permittivity": 2.4, "refractive_index_at_589_nm": 1.56, "refractive_index_at_589_nm_by_polarisation": {"along a": 1.57, "along b": 1.56, "along c": 1.55}, "birefringence_at_long_wavelengths": 0.02, "birefringence_at_589_nm": 0.022, "abbe_number": 58, "onset_of_direct_absorption_at_1_per_μm_eV": 7.76, "onset_above_band_gap_eV": 0.34, "onset_of_direct_absorption_at_10_per_μm_eV": 8.29, "direct_absorption_at_589_nm_per_μm": 0, "efficiency_of_an_ideal_solar_cell_0.5_μm_thick_by_direct_absorption_percent": 0.0}, "ground_state": {"method": "r²SCAN+rVV10", "program": "dft", "energy_above_hull_meV_per_atom": 47, "magnetic_order": "none"}, "notes_on_the_results": {"notes": ["Every transition is moved up by 0.98 eV, which makes the least direct gap 7.68 eV, as in HSE06. The band gap in HSE06 is 7.43 eV, and without phonons nothing is absorbed between the two.", "The transition across r²SCAN+rVV10's least direct gap, at a point near k = (0, 0.3, 0), is weak: its Kane energy 2|p|²/m is 0.29 eV, as a mean over polarisations (0.00 along a, 0.02 along b and 0.85 along c). The first transition at that point whose mean Kane energy is 1 eV or more lies 0.94 eV higher.", "Some polarisation reaches 1 per μm at 7.70 eV, and at 7.92 eV all of them do, a spread of 0.22 eV. By axis, it is first reached at 7.81 eV along a, 7.92 eV along b and 7.70 eV along c.", "Up to 15 eV, the mean ε₂, smoothed by 0.1 eV, has peaks of 3.6 at 9.9 eV, 3.5 at 10.9 eV, 2.7 at 12.4 eV and 2.6 at 14.5 eV.", "The remaining notes are on the crystal's structure and ground state.", "The crystal's relaxation began in space group P2_1 with 16 atoms in the primitive cell, and ended within 0.03 Å of the higher symmetry of space group Cmc2_1."]}, "run_times": {"this_property": ["HSE06 single point with band energies (16 atoms, 48 k-points, bands at 8 k-points): 8 s on 16 vCPUs (Intel Xeon).", "r²SCAN+rVV10 single point with independent-particle optics (16 atoms, 150 k-points, 75-point k-mesh for the optics, 52 bands, k·p interpolation between the k-points): 38 s on 4 vCPUs (Intel Xeon).", "r²SCAN+rVV10 single point with independent-particle optics (16 atoms, 150 k-points, 1 k-point for the optics, 28 empty bands): 25 s on 4 vCPUs (Intel Xeon).", "Together these used 6.3 vCPU-minutes."]}}